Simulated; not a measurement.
{"formula": "Na6TlCl8", "space_group": "Fm-3m", "property": "Bader charges", "method": {"name": "r²SCAN+rVV10, with Bader's analysis of the density", "program": "our DFT code", "known_error": "In our tests on over 100 crystals, our DFT code's and VASP's mean charges of an element differed by 0.01 e in the median, and by about 0.3 e at most, in perchlorates, where our DFT code's match a calculation with all the electrons."}, "notes": ["Sites are numbered by element in the order of the structure's list, and are given only where an element's atoms differ by 0.05 e or more.", "A Bader charge is not an oxidation state: in a salt it's usually smaller, and in an alloy it also counts how the atoms share the space.", "Our own script averages the atoms' charges, and gives any maximum of the density on a bond between two like atoms of a non-metal or metalloid to those atoms.", "The values leave out spin–orbit coupling.", "The remaining notes are on the crystal's structure and ground state.", "r²SCAN+rVV10 can choose the wrong magnetic order, or give one to a crystal that really has none."], "caution": "The crystal's structure or ground state is in some doubt; see the notes after the results.", "values": {"mean_charges_e": {"Na": 0.88, "Tl": 0.98, "Cl": -0.78}, "charges_of_unlike_sites_e": {"Cl1": -0.88, "Cl2": -0.75}, "mean_basin_volumes_Å3": {"Na": 9.1, "Tl": 22.5, "Cl": 34.0}}, "structure": {"cell": {"a": 11.194}, "sites": [["Na", "24d", 0, 0.25, 0.25], ["Tl", "4a", 0, 0, 0], ["Cl", "8c", 0.25, 0.25, 0.25], ["Cl", "24e", 0.2515, 0, 0]], "relaxed_in": "r²SCAN+rVV10", "starting_structure": "a calculated one from the Alexandria database"}, "ground_state": {"method": "r²SCAN+rVV10", "program": "our DFT code", "energy_above_hull_meV_per_atom": 45, "magnetic_order": "antiferromagnetic"}, "notes_on_the_results": {"notes": ["The remaining notes are on the crystal's structure and ground state.", "In r²SCAN+rVV10, a gap as narrow as this crystal's is often half the real one, or less.", "By the formula's charges, its Tl has a partly filled s shell, so in the real crystal those ions may split into two valences, and have no moments. In our tests the lowest forms of BaBiO₃, SrBiO₃ and BiO₂ had two Bi sites and no moments."]}, "run_times": {"this_property": ["Our DFT code, r²SCAN+rVV10 single point with Bader charges (30 atoms, 216 k-points, spin-polarised): 53 s on 16 vCPUs (Intel Xeon)."]}}